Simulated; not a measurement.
{"formula": "TiVZn4", "space_group": "P4/mmm", "property": "electric field gradients and quadrupole couplings", "method": {"name": "r²SCAN", "program": "dft", "known_error": "In our tests on 74 crystals, none a known magnet or with a U, 83 quadrupole couplings lay typically 10% from the measured ones, but small ones can be far off, and in four salts with nearly degenerate d orbitals Fe's Mössbauer splittings were mostly 1.6 to 3 times too large."}, "notes": ["The gradients are for atoms at rest. Vzz is the tensor's principal value of largest size. A coupling is the size of eQVzz/h, for the isotope's tabulated quadrupole moment Q (Stone, IAEA, INDC(NDS)-0833, 2021). A site's number counts its element's sites in the structure's order.", "The remaining notes are on the crystal's structure and ground state.", "r²SCAN can give a metal moments that are too large, or that the real one lacks, and can choose the wrong order."], "caution": "Some of these results are doubtful; see the notes after them.", "values": {"sites": {"Ti": {"Vzz_1e21_V_per_m2": 1.55, "asymmetry": 0.33, "isotope": "49Ti", "quadrupole_coupling_size_MHz": 9.27, "highest_NQR_line_MHz": 1.96}, "V": {"Vzz_1e21_V_per_m2": -2.34, "asymmetry": 0.75, "Vzz_axis": "at right angles to c (towards a neighbouring V)", "isotope": "51V", "quadrupole_coupling_size_MHz": 2.94, "highest_NQR_line_MHz": 0.592}, "Zn1": {"Vzz_1e21_V_per_m2": -1.18, "asymmetry": 0.33, "isotope": "67Zn", "quadrupole_coupling_size_MHz": 3.49, "highest_NQR_line_MHz": 1.03}, "Zn2": {"Vzz_1e21_V_per_m2": -1.25, "asymmetry": 0.1, "isotope": "67Zn", "quadrupole_coupling_size_MHz": 3.69, "highest_NQR_line_MHz": 1.11}}}, "structure": {"cell": {"a": 2.747, "c": 11.292}, "sites": [["Ti", "1a", 0, 0, 0], ["V", "1d", 0.5, 0.5, 0.5], ["Zn", "2g", 0, 0, 0.335], ["Zn", "2h", 0.5, 0.5, 0.1749]], "relaxed_in": "r²SCAN", "starting_structure": "a calculated one from the Alexandria database"}, "ground_state": {"method": "r²SCAN", "program": "dft", "energy_above_hull_meV_per_atom": 64, "magnetic_order": "ferrimagnetic"}, "notes_on_the_results": {"notes": ["By Löwdin's projections, V's d orbitals hold 4.24 electrons, and dxy + dx²−y² − (dxz + dyz)/2 − dz² is −0.08, with z along the axis of Vzz. These counts move charge from anions to cations, so they compare only between sites with like neighbours, and to about 0.03 electron. A positive imbalance makes Vzz more positive, but uneven p orbitals, which aren't counted, often outweigh it.", "At Ti, Zn1 and Zn2, a coarser mesh of k-points may change the gradient by up to a quarter, or by 0.04 × 10²¹ V/m² where it is small.", "The gradients are those of the magnetic state, whose order, uneven filling of the orbitals or slight distortion can give a site a gradient or an asymmetry that the structure's symmetry forbids. Where it makes a site's atoms differ, the largest is given. Vzz runs from −1.25 to −0.98 at Zn2. An NQR line leaves out the hyperfine field of that order, which would split it.", "The remaining notes are on the crystal's structure and ground state.", "Its opposed Ti and V moments are equal, as in an antiferromagnet, and it counts as ferrimagnetic only because the cell that was calculated lacks the symmetry that relates their sites in the structure that is given.", "In its magnetic order, a distortion shifts atoms by up to 0.02 Å, which is averaged out in the structure that is given."]}, "run_times": {"this_property": ["r²SCAN single point with electric field gradients, 2 runs (24 atoms, spin-polarised): 2.6 min (270 k-points) and 3.2 min (512 k-points) on 16 vCPUs (AMD EPYC).", "r²SCAN single point (24 atoms, 270 k-points, spin-polarised): 3.4 min on 16 vCPUs (AMD EPYC).", "Together these used 2.5 vCPU-hours."]}}